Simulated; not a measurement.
{"formula": "TiFeIrIn", "space_group": "F-43m", "property": "surface energy and work function", "of": {"face": "(1 1 1)", "terminations": ["half a plane of Fe, with In at 0.90 Å beneath it as cut", "half a plane of Fe, with Ti at 0.90 Å beneath it as cut"]}, "method": {"name": "r²SCAN on a slab", "program": "dft", "known_error": "In our r²SCAN tests on four faces of Fe and Ni, work functions were 0.25 to 1.0 eV too low, and Fe's mean surface energy matched measurement; other magnets' are untested."}, "notes": ["The slab was started in the crystal's magnetic order, and no other was tried at the face.", "The surface stress is rough: in our test on one face of a metal, it went from 0.8 to 1.9 N/m with the mesh and the thickness.", "The moments are sizes, for each element's outermost atoms, however deep those lie. Each is within a sphere whose radius is about 0.4 of its atom's shortest bond, so a change in that bond at the face changes the value by that alone.", "The cut leaves half of one plane on each side, and a face that ends in a whole plane can have very different values.", "The cut breaks 17.7 Fe–Ir (3.11 to 3.14 Å), 17.7 Ti–In (3.11 to 3.14 Å), 11.8 Fe–In (2.71 Å), 11.8 Ti–Fe (2.71 Å), 5.9 Ir–In (2.71 Å) and 5.9 Ti–Ir (2.71 Å) bonds per nm², for the two new faces together.", "The slab's two sides differ, so its energy and stress are their means, and any pair of numbers is in the order of the terminations.", "The slab is bare and stoichiometric. A learned potential (PET-OMat) chose its cut and starting positions, from which r²SCAN relaxed it, with its middle held. A reconstruction may have been missed, and no other thickness was tried.", "The values leave out spin–orbit coupling.", "The remaining notes are on the crystal's structure and ground state.", "r²SCAN puts the magnetic metals Cr, Fe and Co too low in energy beside many of their compounds, so one that has been made can seem unstable, most of all where that element is among its competing phases.", "r²SCAN can give a metal moments that are too large, or that the real one lacks, and can choose the wrong order."], "caution": "The crystal's structure or ground state is in some doubt; see the notes after the results.", "values": {"mean_surface_energy_J_per_m2": 1.76, "work_function_eV": [4.06, 3.86], "mean_tensile_surface_stress_averaged_over_directions_N_per_m": 1.6, "outer_atoms_move_out_from_slab_middle_A": [{"Fe": -0.41}, {"Fe": -0.19}], "moment_within_spheres_of_topmost_atoms_μB": [{"Fe": 2.87}, {"Fe": 3.2}], "their_moment_within_spheres_in_the_crystal_μB": [{"Fe": 2.57}, {"Fe": 2.57}]}, "structure": {"cell": {"a": 6.259}, "sites": [["Ti", "4a", 0, 0, 0], ["Fe", "4c", 0.25, 0.25, 0.25], ["Ir", "4d", 0.75, 0.75, 0.75], ["In", "4b", 0.5, 0.5, 0.5]], "relaxed_in": "r²SCAN", "starting_structure": "a calculated one from the Open Quantum Materials Database", "slab": {"atoms": 48, "thickness_A": 10.8, "surface_cell": {"a": 7.64, "b": 8.88, "gamma": 90.0}}}, "ground_state": {"method": "r²SCAN", "program": "dft", "energy_above_hull_meV_per_atom": 132, "magnetic_order": "antiferromagnetic"}, "notes_on_the_results": {"notes": ["Another cut of this face gives 1.79 J/m², as the mean of its two sides.", "The remaining notes are on the crystal's structure and ground state.", "In its magnetic order, a distortion strains the crystal by up to 0.7%, which is averaged out in the structure that is given."]}, "run_times": {"this_property": ["The learned potential PET-OMat, first guess at the structure, which DFT may not use (16 atoms): 8 s on 4 vCPUs (AMD EPYC).", "The learned potential PET-OMat, screening and relaxations of candidate slabs, 3 runs (at most 96 atoms): from 74 s (1 face) to 2.4 min (7 faces) on 16 vCPUs (AMD EPYC), summing to 5.5 min.", "r²SCAN relaxation in a fixed cell, 4 runs (spin-polarised, cell with vacuum): from 5.8 min (48 atoms, 25 k-points, 6 steps) to 23 min (48 atoms, 25 k-points, 10 steps) on 16 vCPUs (Intel Xeon), summing to 56 min.", "r²SCAN single point, 7 runs (spin-polarised): from 4.3 min (48 atoms, 64 k-points, cell with vacuum) to 15 min (64 atoms, 45 k-points, cell with vacuum) on 16 vCPUs (Intel Xeon), summing to 61 min.", "Together these used 33 vCPU-hours.", "These runs were for 4 cuts of its faces together."]}}